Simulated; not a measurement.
{"formula": "MgSb2O4", "space_group": "P4_2/mbc", "property": "vacancy", "of": {"defect": "O vacancy", "site": ["O", "8g", 0.1773, 0.6773, 0.25], "charge": 0}, "method": {"name": "r²SCAN supercell, relaxed in a fixed cell", "program": "dft", "known_error": "In 25 pure metals the vacancy's energy was 0.3 eV from the measured one on average and up to 1.1 eV off, and O's in twelve oxides 0.8 eV and up to 1.9; no alloy or metallic compound was checked, and of magnetic compounds only two oxides, whose O vacancies were 0.3 and 0.9 eV too high."}, "notes": ["It is in a supercell of 84 atoms that repeats every 10.4 Å.", "In the compound the chemical potential of O is at most its element's, and wherever it is lower, the vacancy costs less by as much.", "Only the neutral defect was calculated, though in a crystal with a gap a charged one may cost less.", "An element's sites are numbered in the order in which the structure lists them.", "The values leave out spin–orbit coupling.", "The remaining notes are on the crystal's structure and ground state.", "The gap in r²SCAN is typically 20 to 30% too narrow, by our tests."], "values": {"formation_energy_with_its_atom_put_in_its_element_eV": 3.93, "the_same_with_no_atom_moved_eV": 4.33, "element_as": "O₂ molecules", "change_of_net_moment_muB": 0.0}, "structure": {"cell": {"a": 8.506, "c": 5.957}, "sites": [["Mg", "4d", 0, 0.5, 0.25], ["Sb", "8h", 0.1651, 0.1751, 0], ["O", "8g", 0.1773, 0.6773, 0.25], ["O", "8h", 0.1341, 0.4002, 0]], "relaxed_in": "r²SCAN", "starting_structure": "a calculated one from the Materials Project"}, "ground_state": {"method": "r²SCAN", "program": "dft", "energy_above_hull_meV_per_atom": 0, "magnetic_order": "none"}, "notes_on_the_results": {"notes": ["Of the sites that DFT relaxed, the cheapest is O1.", "Relaxing moves the nearest atoms: 2 Sb by 0.22 Å inwards; 1 Mg by 0.22 Å outwards. The only distance that shortens by 0.4 Å or more, to under 3.6 Å, is Sb–Sb, from 3.54 to 3.11 Å.", "The crystal's gap in r²SCAN is 2.82 eV, and the vacancy leaves 2.0 electrons in it, about 0.9 eV above the valence band.", "A learned potential (PET-OMat) gave DFT its first guesses, and found no other low minimum by pushing the atoms around this vacancy. Also relaxed: O2, 0.62 eV higher (its largest move is Sb's 0.28 Å and its highest filled level lies about 1.5 eV above the valence band)."]}, "run_times": {"this_property": ["The learned potential PET-OMat, relaxations of a supercell with a vacancy (83 atoms, 2 defect positions): 85 s on 16 vCPUs (AMD EPYC).", "r²SCAN relaxation in a fixed cell, 3 runs (9 k-points): from 37 s (84 atoms, 5 steps) to 63 s (83 atoms, 7 steps) on 16 vCPUs (AMD EPYC), summing to 2.5 min.", "r²SCAN single point, 7 runs (83 atoms): from 28 s (9 k-points) to 68 s (9 k-points, spin-polarised) on 16 vCPUs (AMD EPYC), summing to 5.4 min.", "r²SCAN single point, 2 runs (28 atoms): 16 s (27 k-points) and 23 s (48 k-points) on 4 vCPUs (AMD EPYC).", "Together these used 2.5 vCPU-hours.", "Its runs, timed or not, include those on the perfect crystal, but not any shared ones behind its element's energy."]}}